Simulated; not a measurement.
{"formula": "K3ErSi3O8(OH)2", "space_group": "Pnma", "property": "point defect", "of": {"defect": "Co on Er's site"}, "method": {"name": "r²SCAN supercell at one k-point, searched from several starting structures in PBEsol, corrected for its size, and set against HSE06's band edges", "program": "VASP 6.6.1, with our DFT code for the band edges and the permittivity, and pydefect 0.10.1 for the correction", "known_error": "Twenty-nine levels of Ti to Cu, nearly all in tetrahedral semiconductors, were 0.2 eV from measured ones on average, but both in gaps of over 3.5 eV were 0.8 too high; formation energies were 0.5 eV off for Schottky and Frenkel pairs, nearly all in halides, and a like calculation of neutral oxygen vacancies was 0.8 eV off."}, "notes": ["Charges from +2 to −2 were calculated, in a supercell of 152 atoms whose images lie 11.7 Å apart. There, at one mean-value k-point, away from Γ, VASP relaxed 30 defect structures with PBEsol, and then, with r²SCAN, the best at each charge that the defect held. A relaxation stops, often at its first step in the second functional, once it is predicted to gain under 4 meV more in the first or 8 meV in the second, and that gain is counted. One that runs out of steps may have up to 50 meV left. The size correction (after Kumagai and Oba) uses a static permittivity of 6.5 to 12.2 by axis.", "An electron that might trap itself beside it wasn't sought. Only the nearest neighbours are listed, so longer bonds may be left out.", "The remaining notes are on the crystal's structure and ground state.", "Er is calculated as trivalent, with its 4f electrons held in the core, so their moment and levels are left out. Its PAW file is pslibrary's, regenerated with an added f projector that was set by agreement with VASP.", "The gap in r²SCAN is usually too narrow, but the 4f levels that are left out, above all Pr's and Tb's, can really lie inside a wide gap, and make the real one narrower still."], "caution": "Some of these results are doubtful; see the notes after them.", "structure": {"cell": {"a": 13.141, "b": 13.466, "c": 5.846}, "sites": [["K", "4c", 0.1273, 0.25, 0.0815], ["K", "8d", 0.1379, 0.0151, 0.4135], ["Er", "4c", 0.4596, 0.25, 0.9135], ["H", "8d", 0.0713, 0.0619, 0.8859], ["Si", "4c", 0.2474, 0.25, 0.5853], ["Si", "8d", 0.0986, 0.6035, 0.9126], ["O", "4c", 0.1261, 0.25, 0.5756], ["O", "4c", 0.2962, 0.25, 0.8351], ["O", "8d", 0.0313, 0.6307, 0.1354], ["O", "8d", 0.0429, 0.6305, 0.6765], ["O", "8d", 0.1305, 0.0166, 0.9133], ["O", "8d", 0.2128, 0.6532, 0.9336]], "relaxed_in": "r²SCAN", "starting_structure": "a calculated one from the Materials Project"}, "values": {"stable_charges": null, "transition_levels": null, "formation_energy_with_fermi_level_at_valence_band_top_eV": null, "formation_energy_with_fermi_level_in_mid_gap_eV": null}, "ground_state": {"method": "r²SCAN", "program": "our DFT code", "energy_above_hull_meV_per_atom": 0, "magnetic_order_without_4f_moments": "none"}, "notes_on_the_results": {"notes": ["The band edges are HSE06's, by our DFT code, 6.5 eV apart. Aligned by the mean electrostatic potential, HSE06's valence-band top lies 0.81 eV below r²SCAN's, and its conduction-band bottom 0.24 eV above r²SCAN's, whose gap is 5.49 eV with the supercell's settings. The 4f electrons of Er are held in the core, so any band edge, level or trapping that they would bring is left out. Unless it is said below, a deep level stays put while those edges move, so its depth changes by that edge's shift.", "The defect's levels aren't settled, since at a charge of +2 and −2 a run didn't finish or didn't settle.", "The study goes on without counting those runs of the defect, so none of the numbers below is settled. That leaves no calculated state at a charge of −2, though one there may be stable. It may lie far lower, so any formation energy below may be far too high, and any charge beyond those that were calculated is a guess. As the Fermi level rises through the gap, the defect's charge goes from +1 to 0, then −1. (+1/0) lies 1.10 eV above the valence-band top and 5.43 eV below the conduction-band bottom. (0/−1) lies 3.01 eV above the valence-band top and 3.53 eV below the conduction-band bottom.", "At a charge of 0, with four unpaired electrons and 81% of the atoms' spin on one Co, it has 6 O at 1.91 to 2.31 Å, where Er had 6 O at 2.19 to 2.29 Å. At a charge of −1, with three unpaired electrons and 93% of the atoms' spin on one Co, it has 6 O at 2.07 to 2.43 Å, where Er had 6 O at 2.19 to 2.29 Å. At a charge of +1, with five unpaired electrons and 69% of the atoms' spin on one Co, it has 6 O at 1.93 to 2.22 Å, where Er had 6 O at 2.19 to 2.29 Å.", "Formation energy, not settled: 0.97 eV with the Fermi level in mid-gap (0.13 eV at the valence-band top and −2.30 eV at the conduction-band bottom), under the conditions of growth that favour the defect most, with chemical potentials, counted from the elements at 0 K, of −1.72 eV for Co and −9.30 eV for Er, in equilibrium with O₂ gas at 1000 K and 1 bar, solid KHSiO₃ from the Materials Project, solid Co₃O₄ from the Materials Project and solid K₂Si₂O₅ from the Materials Project. Where the energy is below zero, the defect would form until it had moved the Fermi level.", "At a charge of 0 the defect can capture an electron from the conduction-band bottom, which frees 3.53 eV. Its luminescence isn't settled, since its levels aren't, so these numbers are only for information. The atoms then move, by 4.1 amu^½ Å in mass-weighted distance, and give 1.18 eV to phonons, so the emission peaks at 2.35 eV. Of that relaxation, 0.41 eV is the correction for the cell's size, mostly for the ions' polarisation beyond it. The motion and its forces are only those within the cell. By the forces that set off that motion, the phonons' mean energy is 93 meV, and so the Huang–Rhys factor is 13. That makes the band 0.78 eV wide at half its height in the cold, and 0.80 eV at 300 K. The two states' parabolas cross 1.2 eV up, which is the classical barrier to capture without light. Any error in HSE06's gap passes into these energies.", "At a charge of +2, +1 and −2 at least one starting structure didn't settle, or rearranged the whole cell, and is left out. Where Co has a partly filled d or f shell, its levels are less sure, since r²SCAN misplaces such a shell."]}, "run_times": {"this_property": ["Our DFT code, r²SCAN single point (76 atoms, 8 k-points): 34 s on 4 vCPUs (AMD EPYC).", "Our DFT code, HSE06 single point (76 atoms, 6 k-points): 3.7 min on 32 vCPUs (AMD EPYC).", "Our DFT code, r²SCAN single point with band energies (76 atoms, 45 k-points, bands at 4 k-points): 25 s on 16 vCPUs (AMD EPYC).", "Our DFT code, r²SCAN DFPT Γ-point phonons, permittivity and Born charges with their ground state (76 atoms, 8 k-points): 67 min on 16 vCPUs (AMD EPYC).", "pydefect, finite-size charge corrections, 26 runs: 2 to 4 s each on 4 vCPUs, summing to 68 s.", "Its runs, timed or not, include those on the perfect crystal, and any on an element, but not those behind its hull of competing phases."]}}